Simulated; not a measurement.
{"formula": "ZnGeP2", "space_group": "I-42d", "property": "core-level binding energy in X-ray photoemission", "of": {"line": "Zn 2p3/2"}, "method": {"name": "HSE06 without the valence electrons' spin–orbit coupling, with a core electron taken out of one atom in a supercell of 64 atoms, and the valence electrons relaxed (ΔSCF)", "program": "dft", "known_error": "In our tests without moments, this calculation in HSE06 put 15 measured lines of elements past Ti too low by 0.4 to 2.8 eV, so only differences between one element's crystals should be set against measurements."}, "notes": ["The hole leaves the supercell charged. The DFT code adds 0.18 eV for its periodic images, with the electrons' permittivity of 10.5 to 10.7 that it gives in r²SCAN.", "Counted from the valence band's top, an energy tells as much of that top as of the atom's charge, and a spectrum that is counted from the Fermi level would lie higher.", "The energies are the calculation's own, with no measured line to set their scale. In the supercell, the DFT code's search for a lower state of the electrons was off. Satellites, vibrations and surfaces are left out.", "The remaining notes are on the crystal's structure and ground state.", "The gap in r²SCAN is typically 20 to 30% too narrow, by our tests."], "caution": "The crystal's structure or ground state is in some doubt; see the notes after the results.", "values": {"binding_energy_from_the_valence_band_top_eV": 1018.34, "counted_from": "the valence band's top"}, "structure": {"cell": {"a": 5.446, "c": 10.73}, "sites": [["Zn", "4a", 0, 0, 0], ["Ge", "4b", 0, 0, 0.5], ["P", "8d", 0.2542, 0.25, 0.125]], "relaxed_in": "r²SCAN", "starting_structure": "a measured one from the Crystallography Open Database"}, "ground_state": {"method": "r²SCAN", "program": "dft", "energy_above_hull_meV_per_atom": 0, "magnetic_order": "none"}, "notes_on_the_results": {"notes": ["The same calculation in plain r²SCAN gives 1023.97 eV. Part of that difference is the core's own, and alike in all of the element's crystals.", "The remaining notes are on the crystal's structure and ground state.", "Learned potentials relaxed some other structures of this formula and put them higher, and DFT didn't calculate them, so one may still be lower."]}, "run_times": {"this_property": ["HSE06 single point (8 atoms, 72 k-points): 18 s on 16 vCPUs (AMD EPYC).", "r²SCAN DFPT permittivity and Born charges with their ground state (8 atoms, 147 k-points, 147-point k-mesh for the density and further k-points of its own for the field's response): 12 s on 16 vCPUs (AMD EPYC).", "pydefect, image-charge correction: 1 s on 4 vCPUs (Intel Xeon).", "HSE06 ΔSCF core-level binding energy from a ground state and a spin-polarised core-hole run (64 atoms, 9 k-points): 26 min on 32 vCPUs (AMD EPYC).", "r²SCAN single point (8 atoms, 72 k-points): 6 s on 4 vCPUs (AMD EPYC).", "r²SCAN ΔSCF core-level binding energy from a ground state and a spin-polarised core-hole run (64 atoms, 9 k-points): 1.8 min on 16 vCPUs (AMD EPYC).", "Together these used 15 vCPU-hours."]}}